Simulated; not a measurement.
{"formula": "CaThCl6", "space_group": "R-3", "property": "effective masses", "method": {"name": "r²SCAN+rVV10 without spin–orbit coupling or phonons, as the bare bands' conductivity masses, averaged over each edge's carriers at 300 K", "program": "The DFT code and BoltzTraP2 26.3.1"}, "notes": ["A carrier's mass is the harmonic mean over directions.", "The distance to the next band is the least at one k-point, among the states within 0.1 eV of the edge.", "A density-of-states mass gives the effective density of states at 300 K, and can lie under the conductivity mass where a band isn't parabolic.", "Values are capped at 50 mₑ. A heavier mass is only rough, and the interpolation's noise can make it far too light.", "In reality an actinide's 5f bands are much changed by spin–orbit coupling and by correlation, which are left out, so the figures for any edge that is made of them are only a rough guide.", "Coordinates of k are in the reciprocal axes of the conventional cell.", "The remaining notes are on the crystal's structure and ground state.", "The gap of a halide in r²SCAN+rVV10 is typically 25 to 35% too narrow, by our tests.", "With spin–orbit coupling a gap in r²SCAN+rVV10 is usually too narrow, so it needn't be nearer the real one than the gap without."], "caution": "Some of these results are doubtful; see the notes after them.", "structure": {"cell": {"a": 6.576, "c": 18.757}, "sites": [["Ca", "3a", 0, 0, 0], ["Th", "3b", 0, 0, 0.5], ["Cl", "18f", 0.0038, 0.3284, 0.2496]], "relaxed_in": "r²SCAN+rVV10", "starting_structure": "a calculated one from the Alexandria database"}, "values": {"electron_mass_mₑ": "over 50", "electron_masses_by_direction_mₑ": {"in the ab plane": "over 50", "along c": "over 50"}, "electron_density_of_states_mass_mₑ": 32, "effective_density_of_conduction_states_at_300_K_per_cm3": 4.6e+21, "conduction_bottom_at": "zone-boundary point k = (0.5, 0, 0.5)", "distance_to_the_next_conduction_band_eV": 0.08, "hole_mass_mₑ": 6.4, "hole_masses_by_direction_mₑ": {"in the ab plane": 6.3, "along c": 6.6}, "hole_density_of_states_mass_mₑ": 20, "effective_density_of_valence_states_at_300_K_per_cm3": 2.2e+21, "valence_top_at": "near k = (0.17, 0.22, 0.03)", "distance_to_the_next_valence_band_eV": 0.0}, "ground_state": {"method": "r²SCAN+rVV10", "program": "dft", "energy_above_hull_meV_per_atom": 54, "magnetic_order": "none"}, "notes_on_the_results": {"notes": ["Electrons, whose edge lies at the zone-boundary point k = (0.5, 0, 0.5): 93 mₑ in the ab plane and 410 along c, with a harmonic mean of 130. Their density-of-states mass, with all bands and valleys, is 32.1 mₑ. At the edge's own wavevector, the next band lies 0.14 eV higher. Among the states within 0.1 eV of the edge, that vertical distance falls to about 0.08 eV.", "HSE06 puts the conduction bottom at zone-boundary point k = (0, 0.5, 1), so the electrons' masses may differ from these.", "A check of the slopes at some points suggests that the interpolation makes the holes about 8% too heavy."], "on_the_method": {"known_error": "We have no test on bands as narrow as its electrons' and holes', whose masses depend strongly on the functional, and whose real carriers often hop as small polarons."}}, "run_times": {"this_property": ["r²SCAN+rVV10 single point with band energies, 2 runs (8 atoms, 50 k-points): 4 s (bands at 1 k-point) and 7 s (bands at 43 k-points) on 4 vCPUs (AMD EPYC).", "r²SCAN+rVV10 single point with band energies, 4 runs (8 atoms, 50 k-points): from 8 s (bands at 279 k-points) to 20 s (bands at 320 k-points) on 16 vCPUs, summing to 49 s.", "BoltzTraP2, band interpolation and Boltzmann transport (8 atoms, 15 bands, 560 irreducible k-points): 8 s on 4 vCPUs (AMD EPYC).", "Together these used 14 vCPU-minutes."]}}